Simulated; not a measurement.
{"formula": "Ca3Al3SbSi2O14", "space_group": "P321", "property": "effective masses", "method": {"name": "r²SCAN without spin–orbit coupling or phonons, as the bare bands' conductivity masses, averaged over each edge's carriers at 300 K", "program": "The DFT code and BoltzTraP2 26.3.1"}, "notes": ["A carrier's mass is the harmonic mean over directions.", "The distance to the next band is the least at one k-point, among the states within 0.1 eV of the edge.", "Coordinates of k are in the reciprocal axes of the conventional cell.", "The remaining notes are on the crystal's structure and ground state.", "The gap in r²SCAN is typically 20 to 30% too narrow, by our tests."], "caution": "Some of these results are doubtful; see the notes after them.", "values": {"electron_mass_mₑ": 0.54, "electron_masses_by_direction_mₑ": {"in the ab plane": 0.54, "along c": 0.54}, "electron_density_of_states_mass_mₑ": 0.52, "effective_density_of_conduction_states_at_300_K_per_cm3": 9.5e+18, "conduction_bottom_at": "Γ", "distance_to_the_next_conduction_band_eV": 2.21, "hole_mass_mₑ": 7.7, "hole_masses_by_direction_mₑ": {"in the ab plane": 10, "along c": 5.1}, "hole_density_of_states_mass_mₑ": 9.7, "effective_density_of_valence_states_at_300_K_per_cm3": 7.6e+20, "valence_top_at": "near k = (0, 0, 0.33)", "distance_to_the_next_valence_band_eV": 0.0}, "structure": {"cell": {"a": 8.019, "c": 4.92}, "sites": [["Ca", "3e", 0.4254, 0, 0], ["Al", "3f", 0.7441, 0, 0.5], ["Sb", "1a", 0, 0, 0], ["Si", "2d", "1/3", "2/3", 0.4586], ["O", "2d", "1/3", "2/3", 0.7836], ["O", "6g", 0.0928, 0.227, 0.7608], ["O", "6g", 0.1562, 0.6849, 0.323]], "relaxed_in": "r²SCAN", "starting_structure": "a calculated one from the Materials Cloud three-dimensional crystals database, as copied in the data set Massive Atomic Diversity"}, "ground_state": {"method": "r²SCAN", "program": "dft", "energy_above_hull_meV_per_atom": 2, "magnetic_order": "none"}, "notes_on_the_results": {"on_the_method": {"known_error": "We have no test on bands as narrow as its holes', whose masses depend strongly on the functional, and whose real carriers often hop as small polarons, while in our tests the electrons' masses of 12 semiconductors were 8% off HSE06's."}}, "run_times": {"this_property": ["r²SCAN single point with band energies, 2 runs (23 atoms, 36 k-points): 14 s (bands at 1 k-point) and 15 s (bands at 31 k-points) on 4 vCPUs.", "r²SCAN single point with band energies, 4 runs (23 atoms, 36 k-points): from 17 s (bands at 115 k-points) to 52 s (bands at 320 k-points) on 16 vCPUs (AMD EPYC), summing to 2.4 min.", "BoltzTraP2, band interpolation and Boltzmann transport (23 atoms, 7 bands, 317 irreducible k-points): 5 s on 4 vCPUs (Intel Xeon).", "Together these used 41 vCPU-minutes."]}}